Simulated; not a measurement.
{"formula": "La3PdAu2Hg2In", "space_group": "Amm2", "property": "electric field gradients and quadrupole couplings", "method": {"name": "r²SCAN", "program": "our DFT code", "known_error": "These runs use's own PAW data, which differ from the ground state's."}, "notes": ["The gradients are for atoms at rest. Vzz is the tensor's principal value of largest size. A coupling is the size of eQVzz/h, for the isotope's tabulated quadrupole moment Q (Stone, IAEA, INDC(NDS)-0833, 2021). A site's number counts its element's sites in the structure's order.", "Spin–orbit coupling is left out, which can move the gradients at and beside Au, Hg and In. In our tests it moved some heavy elements' by next to nothing, and Bi's in Bi₂Se₃ by over half.", "We haven't compared a gradient at Hg with measurement, so the known error doesn't cover it."], "caution": "Some of these results are doubtful; see the notes after them.", "structure": {"cell": {"a": 4.054, "b": 13.962, "c": 7.892}, "sites": [["La", "2a", 0, 0, 0], ["La", "4d", 0, 0.205, 0.4074], ["Pd", "2a", 0, 0, 0.5953], ["Au", "4e", 0.5, 0.1615, 0.1124], ["Hg", "4e", 0.5, 0.1282, 0.7306], ["In", "2b", 0.5, 0, 0.3618]], "relaxed_in": "r²SCAN", "starting_structure": "a calculated one from the Open Quantum Materials Database"}, "values": {"sites": {"La1": {"Vzz_1e21_V_per_m2": 0.86, "asymmetry": 0.39, "isotope": "139La", "quadrupole_coupling_size_MHz": 4.27, "highest_NQR_line_MHz": 0.901}, "La2": {"Vzz_1e21_V_per_m2": -1.93, "asymmetry": 0.15, "isotope": "139La", "quadrupole_coupling_size_MHz": 9.59, "highest_NQR_line_MHz": 2.05}, "Pd": {"Vzz_1e21_V_per_m2": 0.86, "asymmetry": 0.03, "isotope": "105Pd", "quadrupole_coupling_size_MHz": 13.7, "highest_NQR_line_MHz": 4.12}, "Au": {"Vzz_1e21_V_per_m2": 29.4, "asymmetry": 0.36, "Vzz_axis": "along a", "isotope": "197Au", "quadrupole_coupling_size_MHz": 389, "highest_NQR_line_MHz": 199}, "Hg": {"Vzz_1e21_V_per_m2": -4.15, "asymmetry": 0.88, "isotope": "201Hg", "quadrupole_coupling_size_MHz": 38.9, "highest_NQR_line_MHz": 21.8}, "In": {"Vzz_1e21_V_per_m2": 3.25, "asymmetry": 0.28, "isotope": "115In", "quadrupole_coupling_size_MHz": 60.7, "highest_NQR_line_MHz": 10.0}}}, "ground_state": {"method": "r²SCAN", "program": "our DFT code", "energy_above_hull_meV_per_atom": 0, "magnetic_order": "none"}, "notes_on_the_results": {"notes": ["By Löwdin's projections in our DFT code, Au's d orbitals hold 9.58 electrons, and dxy + dx²−y² − (dxz + dyz)/2 − dz² is +0.01, with z along the axis of Vzz. These counts move charge from anions to cations, so they compare only between sites with like neighbours, and to about 0.03 electron. A positive imbalance makes Vzz more positive, but uneven p orbitals, which aren't counted, often outweigh it.", "The gradient at Pd is what is left of large parts that cancel. In our repeats of gradients over 0.3 × 10²¹ V/m² that passed our other checks, our DFT code's and VASP's sizes differed by over a quarter at 3 of 36 sites of Pd.", "The gradient at Au is less sure than the known error says. Those of linear gold(I) were 11 to 38% too small, and those of square-planar gold(III) up to 1.9 mm/s off, most of all where the measured one is near zero.", "At La1, La2, Pd, Hg and In, a coarser mesh of k-points may change the gradient by up to a quarter, or by 0.04 × 10²¹ V/m² where it is small.", "Where the asymmetry is near 1, Vzz's sign and axis say little."]}, "run_times": {"this_property": ["Our DFT code, r²SCAN single point with electric field gradients (9 atoms, 1,836 k-points): 76 s on 16 vCPUs (Intel Xeon).", "Our DFT code, r²SCAN single point with electric field gradients on a coarser k-mesh as a check (9 atoms, 864 k-points): 2.5 min on 4 vCPUs (Intel Xeon).", "Our DFT code, r²SCAN single point (9 atoms, 400 k-points): 38 s on 4 vCPUs (AMD EPYC).", "Together these used 33 vCPU-minutes."]}}